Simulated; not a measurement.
{"material": "Ti(0001) on Al₂O₃(100) (β-gallia structure)", "family": "metal films on ceramics with which they would react", "design": {"metal": "Ti(0001)", "substrate": "theta-Al2O3(100)"}, "interface": "Ti(0001) on Al₂O₃(100) (β-gallia structure)", "metal_structure": "hcp", "model": "A clean film on a clean face, at 0 K. It is strained to a common cell with at least six of its atoms to a layer, and never to a smaller one or a multiple of that, even where the two lattices match, so it usually meets the face at many different sites. The work of adhesion is the work to part them, or twice the metal's surface energy if that is less. The contact angle follows from it by the Young–Dupré equation.", "method": "r²SCAN+rVV10 with PAW at 450 eV, in the DFT code. The learned potential PET-MAD searched for the face's reconstruction and the film's placing, and DFT relaxed the lowest that it found, with the ceramic's lower half held and the film's outer layers rigid. There is no dipole correction. Each material's crystal and surface energy, and an insulator's band edges, were calculated once beforehand, and aren't among this design's timed runs.", "check_against_measurements": {"summary": "This method failed its check. On 45 pairs that would react, changes in the work of adhesion were 1.3 J/m² from those of liquid drops, mostly read at second hand, where 0.45 was allowed and predicting none gives 0.94. Under half of the large changes had the right sign. The drops' works were divided by 0.78, for temperature. A real drop lies on the products of its reaction, while this film lies on the unreacted crystal. The angle was not scored, and the height and any barrier are unchecked.", "properties": {}}, "known_limit": "The work to part is the strained film's, while the metal's surface energy is the unstrained one. The contact angle, the cap on the work of adhesion and any interface energy therefore mix the two, and may be biased where the strain changes the film's area by over 5%, as it does in this cell. The size of that bias wasn't calculated.", "caution": "Some of these results are doubtful; see the notes after them.", "work_of_adhesion_J_per_m2": 1.33, "work_to_part_J_per_m2": 1.33, "work_to_part_before_sides_relax_J_per_m2": 2.36, "work_to_part_by_PET_MAD_J_per_m2": 1.01, "given_back_as_sides_relax_J_per_m2": {"film": 0.54, "ceramic": 0.48}, "contact_angle_degrees": 116, "metal_surface_energy_J_per_m2": 2.4, "ceramic_surface_energy_mean_of_both_faces_J_per_m2": 1.01, "first_layer_above_highest_ceramic_atom_angstrom": 2.17, "first_layer_to_nearest_ceramic_atom": {"Ti–O": {"least_angstrom": 2.11, "mean_angstrom": 2.46, "film_atoms": 12, "film_atoms_near_the_least": 10, "near_means_within_angstrom": 0.35}, "Ti–Al": {"least_angstrom": 2.81, "mean_angstrom": 3.01, "film_atoms": 12, "film_atoms_near_the_least": 11, "near_means_within_angstrom": 0.35}}, "in_the_top_angstrom_of_a_cell_of_the_bare_face": "2 O and 2 Al", "area_angstrom2": 81.5, "film_principal_strains": [-0.0418, -0.0454], "angle_as_laid_between_film_shortest_in_plane_bond_and_face_shortest_repeat_degrees": 30.1, "k_mesh": [5, 2, 1], "electron_barrier_with_HSE06_edges_eV": 1.77, "ceramic_HSE06_gap_on_its_mesh_eV": 6.62, "barrier_range_over_the_middle_atoms_eV": 0.34, "barrier_definition": "The bulk's HSE06 conduction edge, lined up on the electrostatic potential at the slab's middle atoms, less the slab's r²SCAN+rVV10 Fermi level. The range is the span of those atoms' line-ups. That span is between single sites of a thin, relaxed slab, and isn't the mean's error. In 173 test designs the innermost atoms alone moved the mean by at most about 0.25 eV.", "bulk_HSE06_and_r2SCAN_edges_seconds_on_16_CPUs": 48, "crystals": ["Al₂O₃ is indexed in C2/m, with a = 11.780 Å, b = 2.905 Å, c = 5.611 Å, β = 104.1°, as DFT relaxed it. It started from the Crystallography Open Database's entry 1200005, which PET-MAD relaxed first."], "structure_relaxed_by_PET_MAD": {"cell_angstrom": [[0.0, 5.611, 0.0], [-14.524, 0.0, 0.0], [0.0, 0.0, 30.179]], "elements": ["O", "O", "O", "O", "O", "O", "O", "O", "O", "O", "Al", "Al", "Al", "Al", "Al", "Al", "Al", "Al", "Al", "Al", "O", "O", "O", "O", "O", "O", "O", "O", "O", "O", "Al", "Al", "Al", "Al", "Al", "Al", "Al", "Al", "Al", "Al", "O", "O", "O", "O", "O", "O", "O", "O", "O", "O", "O", "O", "O", "O", "O", "O", "O", "O", "O", "O", "Al", "Al", "Al", "Al", "Al", "Al", "Al", "Al", "Al", "Al", "O", "O", "O", "O", "O", "O", "O", "O", "O", "O", "Al", "Al", "Al", "Al", "Al", "Al", "Al", "Al", "Al", "Al", "O", "O", "O", "O", "O", "O", "O", "O", "O", "O", "Ti", "Ti", "Ti", "Ti", "Ti", "Ti", "Ti", "Ti", "Ti", "Ti", "Ti", "Ti", "Ti", "Ti", "Ti", "Ti", "Ti", "Ti", "Ti", "Ti", "Ti", "Ti", "Ti", "Ti", "Ti", "Ti", "Ti", "Ti", "Ti", "Ti", "Ti", "Ti", "Ti", "Ti", "Ti", "Ti", "Ti", "Ti", "Ti", "Ti", "Ti", "Ti", "Ti", "Ti", "Ti", "Ti", "Ti", "Ti"], "positions_angstrom": [[-11.619, 2.686, 5.5], [-8.714, 2.686, 5.5], [-5.81, 2.686, 5.5], [-2.905, 2.686, 5.5], [0.0, 2.686, 5.5], [-11.619, 0.238, 5.529], [-8.714, 0.238, 5.529], [-5.81, 0.238, 5.529], [-2.905, 0.238, 5.529], [0.0, 0.238, 5.529], [-10.167, 1.467, 5.748], [-7.262, 1.467, 5.748], [-4.357, 1.467, 5.748], [-1.452, 1.467, 5.748], [-13.072, 1.467, 5.748], [-11.62, 4.261, 6.349], [-8.715, 4.261, 6.349], [-5.81, 4.261, 6.349], [-2.905, 4.261, 6.349], [-0.0, 4.261, 6.349], [-10.167, 4.24, 7.364], [-7.262, 4.24, 7.364], [-4.357, 4.24, 7.364], [-1.453, 4.24, 7.364], [-13.072, 4.24, 7.364], [-10.167, 1.496, 7.562], [-7.262, 1.496, 7.562], [-4.357, 1.496, 7.562], [-1.453, 1.496, 7.562], [-13.072, 1.496, 7.562], [-11.62, 1.459, 8.522], [-8.715, 1.459, 8.522], [-5.81, 1.459, 8.522], [-2.905, 1.459, 8.522], [-0.0, 1.459, 8.522], [-10.167, 4.338, 9.262], [-7.262, 4.338, 9.262], [-4.357, 4.338, 9.262], [-1.452, 4.338, 9.262], [-13.072, 4.338, 9.262], [-11.619, 5.516, 9.298], [-8.714, 5.516, 9.298], [-5.81, 5.516, 9.298], [-2.905, 5.516, 9.298], [0.0, 5.516, 9.298], [-11.619, 2.982, 9.436], [-8.714, 2.982, 9.436], [-5.81, 2.982, 9.436], [-2.905, 2.982, 9.436], [0.0, 2.982, 9.436], [-10.151, 4.166, 11.244], [-7.274, 4.166, 11.249], [-4.361, 4.159, 11.213], [-1.453, 4.166, 11.206], [-13.067, 4.157, 11.21], [-10.15, 1.627, 11.379], [-7.275, 1.629, 11.388], [-4.364, 1.636, 11.349], [-1.453, 1.635, 11.311], [-13.063, 1.636, 11.349], [-11.604, 2.809, 11.346], [-8.714, 2.818, 11.369], [-5.82, 2.811, 11.351], [-2.906, 2.813, 11.323], [0.001, 2.811, 11.319], [-10.147, 0.076, 12.198], [-7.277, 0.076, 12.203], [-4.346, 0.073, 12.131], [-1.45, 0.089, 12.12], [-13.078, 0.07, 12.128], [-11.636, 0.031, 13.146], [-8.715, 0.058, 13.259], [-5.788, 0.032, 13.151], [-2.892, 0.061, 13.138], [-0.008, 0.055, 13.136], [-11.603, 2.903, 13.244], [-8.715, 2.924, 13.317], [-5.815, 2.901, 13.256], [-2.899, 2.924, 13.2], [-0.007, 2.923, 13.191], [-10.179, 2.914, 14.269], [-7.249, 2.897, 14.265], [-4.338, 2.82, 14.171], [-1.45, 2.988, 14.156], [-13.084, 2.804, 14.146], [-11.703, 0.042, 15.018], [-8.718, 0.082, 15.227], [-5.725, 0.042, 15.022], [-2.86, 0.107, 15.053], [-0.028, 0.098, 15.053], [-10.26, 1.38, 15.162], [-7.181, 1.355, 15.152], [-4.31, 1.294, 15.079], [-1.445, 1.492, 15.098], [-13.11, 1.283, 15.062], [-10.243, 4.444, 15.183], [-7.18, 4.422, 15.184], [-4.283, 4.319, 15.121], [-1.446, 4.488, 15.113], [-13.128, 4.29, 15.115], [-1.432, 4.907, 17.54], [-1.408, 7.607, 17.209], [-4.078, 6.712, 17.486], [-6.701, 4.374, 17.337], [-4.059, 9.595, 17.217], [-6.768, 7.141, 17.236], [-8.697, 5.769, 18.257], [-10.756, 4.449, 17.353], [-8.72, 8.556, 18.134], [-10.725, 7.218, 17.215], [-13.37, 6.525, 17.578], [-13.332, 9.426, 17.191], [-0.531, 6.303, 19.855], [-0.483, 9.068, 19.721], [-2.886, 7.768, 19.765], [-5.454, 5.911, 19.667], [-2.993, 4.924, 19.831], [-5.328, 8.67, 19.588], [-7.677, 7.494, 20.171], [-10.343, 6.415, 20.018], [-7.646, 4.598, 20.215], [-10.229, 9.2, 20.06], [-12.605, 7.894, 19.788], [-12.628, 5.015, 19.8], [-1.356, 4.852, 22.366], [-1.356, 7.658, 22.366], [-3.776, 6.255, 22.366], [-6.197, 4.852, 22.366], [-3.776, 9.061, 22.366], [-6.197, 7.658, 22.366], [-8.618, 6.255, 22.366], [-11.038, 4.852, 22.366], [-8.618, 9.061, 22.366], [-11.038, 7.658, 22.366], [-13.459, 6.255, 22.366], [-13.459, 9.061, 22.366], [-0.548, 6.255, 24.679], [-0.548, 9.061, 24.679], [-2.969, 7.658, 24.679], [-5.39, 6.255, 24.679], [-2.969, 4.852, 24.679], [-5.39, 9.061, 24.679], [-7.811, 7.658, 24.679], [-10.231, 6.255, 24.679], [-7.811, 4.852, 24.679], [-10.231, 9.061, 24.679], [-12.652, 7.658, 24.679], [-12.652, 4.852, 24.679]]}, "structure_relaxed_by_DFT": {"cell_angstrom": [[0.0, 5.611, 0.0], [-14.524, 0.0, 0.0], [0.0, 0.0, 30.179]], "elements": ["O", "O", "O", "O", "O", "O", "O", "O", "O", "O", "Al", "Al", "Al", "Al", "Al", "Al", "Al", "Al", "Al", "Al", "O", "O", "O", "O", "O", "O", "O", "O", "O", "O", "Al", "Al", "Al", "Al", "Al", "Al", "Al", "Al", "Al", "Al", "O", "O", "O", "O", "O", "O", "O", "O", "O", "O", "O", "O", "O", "O", "O", "O", "O", "O", "O", "O", "Al", "Al", "Al", "Al", "Al", "Al", "Al", "Al", "Al", "Al", "O", "O", "O", "O", "O", "O", "O", "O", "O", "O", "Al", "Al", "Al", "Al", "Al", "Al", "Al", "Al", "Al", "Al", "O", "O", "O", "O", "O", "O", "O", "O", "O", "O", "Ti", "Ti", "Ti", "Ti", "Ti", "Ti", "Ti", "Ti", "Ti", "Ti", "Ti", "Ti", "Ti", "Ti", "Ti", "Ti", "Ti", "Ti", "Ti", "Ti", "Ti", "Ti", "Ti", "Ti", "Ti", "Ti", "Ti", "Ti", "Ti", "Ti", "Ti", "Ti", "Ti", "Ti", "Ti", "Ti", "Ti", "Ti", "Ti", "Ti", "Ti", "Ti", "Ti", "Ti", "Ti", "Ti", "Ti", "Ti"], "positions_angstrom": [[-11.619, 2.686, 5.5], [-8.714, 2.686, 5.5], [-5.81, 2.686, 5.5], [-2.905, 2.686, 5.5], [0.0, 2.686, 5.5], [-11.619, 0.238, 5.529], [-8.714, 0.238, 5.529], [-5.81, 0.238, 5.529], [-2.905, 0.238, 5.529], [0.0, 0.238, 5.529], [-10.167, 1.467, 5.748], [-7.262, 1.467, 5.748], [-4.357, 1.467, 5.748], [-1.452, 1.467, 5.748], [-13.072, 1.467, 5.748], [-11.62, 4.261, 6.349], [-8.715, 4.261, 6.349], [-5.81, 4.261, 6.349], [-2.905, 4.261, 6.349], [-0.0, 4.261, 6.349], [-10.167, 4.24, 7.364], [-7.262, 4.24, 7.364], [-4.357, 4.24, 7.364], [-1.453, 4.24, 7.364], [-13.072, 4.24, 7.364], [-10.167, 1.496, 7.562], [-7.262, 1.496, 7.562], [-4.357, 1.496, 7.562], [-1.453, 1.496, 7.562], [-13.072, 1.496, 7.562], [-11.62, 1.459, 8.522], [-8.715, 1.459, 8.522], [-5.81, 1.459, 8.522], [-2.905, 1.459, 8.522], [-0.0, 1.459, 8.522], [-10.167, 4.338, 9.262], [-7.262, 4.338, 9.262], [-4.357, 4.338, 9.262], [-1.452, 4.338, 9.262], [-13.072, 4.338, 9.262], [-11.619, 5.516, 9.298], [-8.714, 5.516, 9.298], [-5.81, 5.516, 9.298], [-2.905, 5.516, 9.298], [0.0, 5.516, 9.298], [-11.619, 2.982, 9.436], [-8.714, 2.982, 9.436], [-5.81, 2.982, 9.436], [-2.905, 2.982, 9.436], [0.0, 2.982, 9.436], [-10.153, 4.163, 11.223], [-7.271, 4.163, 11.228], [-4.357, 4.161, 11.191], [-1.456, 4.169, 11.186], [-13.07, 4.156, 11.186], [-10.152, 1.615, 11.349], [-7.272, 1.616, 11.364], [-4.36, 1.629, 11.304], [-1.455, 1.633, 11.281], [-13.067, 1.627, 11.305], [-11.607, 2.799, 11.356], [-8.714, 2.807, 11.385], [-5.817, 2.801, 11.362], [-2.908, 2.809, 11.333], [0.001, 2.806, 11.328], [-10.144, 0.072, 12.199], [-7.279, 0.068, 12.208], [-4.345, 0.078, 12.116], [-1.458, 0.093, 12.107], [-13.08, 0.071, 12.108], [-11.644, 0.028, 13.113], [-8.715, 0.044, 13.244], [-5.777, 0.032, 13.126], [-2.896, 0.079, 13.116], [-0.012, 0.057, 13.099], [-11.617, 2.896, 13.214], [-8.718, 2.906, 13.285], [-5.798, 2.893, 13.226], [-2.902, 2.931, 13.182], [-0.006, 2.919, 13.168], [-10.189, 2.904, 14.24], [-7.242, 2.854, 14.228], [-4.335, 2.862, 14.179], [-1.449, 2.983, 14.138], [-13.089, 2.814, 14.146], [-11.7, 0.052, 14.96], [-8.724, 0.067, 15.247], [-5.723, 0.045, 14.971], [-2.871, 0.112, 15.008], [-0.026, 0.087, 14.978], [-10.271, 1.364, 15.112], [-7.148, 1.321, 15.11], [-4.303, 1.335, 15.074], [-1.433, 1.479, 15.069], [-13.117, 1.278, 15.017], [-10.283, 4.43, 15.138], [-7.155, 4.38, 15.129], [-4.285, 4.372, 15.098], [-1.458, 4.496, 15.064], [-13.152, 4.319, 15.077], [-1.426, 4.862, 17.453], [-1.316, 7.577, 17.143], [-4.029, 6.889, 17.396], [-6.778, 4.259, 17.203], [-4.097, 9.805, 17.277], [-6.744, 7.0, 17.247], [-8.753, 5.677, 18.137], [-10.797, 4.4, 17.297], [-8.736, 8.487, 18.08], [-10.674, 7.166, 17.18], [-13.347, 6.632, 17.432], [-13.389, 9.517, 17.141], [-0.559, 6.412, 19.728], [-0.483, 9.145, 19.72], [-2.836, 7.973, 19.711], [-5.406, 5.851, 19.578], [-2.951, 5.118, 19.763], [-5.339, 8.601, 19.407], [-7.646, 7.422, 20.059], [-10.388, 6.454, 19.943], [-7.618, 4.567, 20.063], [-10.282, 9.238, 19.996], [-12.615, 7.978, 19.738], [-12.668, 5.085, 19.741], [-1.41, 4.888, 22.29], [-1.41, 7.694, 22.29], [-3.831, 6.291, 22.29], [-6.252, 4.888, 22.29], [-3.831, 9.097, 22.29], [-6.252, 7.694, 22.29], [-8.672, 6.291, 22.29], [-11.093, 4.888, 22.29], [-8.672, 9.097, 22.29], [-11.093, 7.694, 22.29], [-13.514, 6.291, 22.29], [-13.514, 9.097, 22.29], [-0.603, 6.291, 24.603], [-0.603, 9.097, 24.603], [-3.024, 7.694, 24.603], [-5.445, 6.291, 24.603], [-3.024, 4.888, 24.603], [-5.445, 9.097, 24.603], [-7.865, 7.694, 24.603], [-10.286, 6.291, 24.603], [-7.865, 4.888, 24.603], [-10.286, 9.097, 24.603], [-12.707, 7.694, 24.603], [-12.707, 4.888, 24.603]]}, "notes_on_the_results": {"warnings": ["The first layer's atoms have moved sideways against one another by 0.6 Å in rms, so that layer has turned or rearranged under the rest of the film, and the results are for that structure. In PET-MAD this placing takes 1.01 J/m² to part, against a median of 1.01 for all 16.", "By PET-MAD's energies of known phases, these two would react, by 0.23 eV an atom. This is their contact before any new phase has grown."]}, "run_times": ["search of a film's placings with PET-MAD (148 atoms): 109 s on 16 vCPUs (Intel Xeon).", "r²SCAN+rVV10 relaxation of a slab, 5 runs (48 to 148 atoms): 48 to 1,556 s each on 16 vCPUs (Intel Xeon).", "r²SCAN+rVV10 levels of a slab (148 atoms): 128 s on 16 vCPUs (Intel Xeon)."]}